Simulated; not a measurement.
{"formula": "Mg6PdAu5", "space_group": "Immm", "property": "orbital make-up of the electronic states", "method": {"name": "r²SCAN, with Löwdin's projections of the states", "program": "our DFT code", "known_error": "In our tests on 61 crystals, our DFT code and VASP agreed within 0.05 eV on a centre and 1 point on a share nine times in ten, but another choice of orbitals often changes a share by 10 to 60% of itself, and typically moves a centre by 0.1 eV, or by 0.3 for an early metal's d and 0.7 for a metal's p."}, "notes": ["Our DFT code projects the states on free atoms' orbitals, made orthogonal by Löwdin's method, and our own script averages over energy, so counts and shares are approximate.", "A shell's centre is the mean energy of the middle 80% of its filled states, over all its element's atoms, and its marks are the means around their 10% and 90% points. Its count includes its share of the bonds, so a formally empty shell has one too.", "Energies are from the Fermi level, and states are counted down to −12 eV. A shell may have gaps between its marks, so its centre is a mean and needn't be a level. Weight in a distant band can pull a mark far out, and the centre too.", "Densities of states are of both spins, and are converged to about 5%, except beside narrow peaks and in dips. Those at the Fermi level are averaged over about 0.1 eV, so beside a steep edge they take in its tail.", "These states are calculated without spin–orbit coupling, which would split Au 5d."], "caution": "Some of these results are doubtful; see the notes after them.", "structure": {"cell": {"a": 4.578, "b": 6.545, "c": 13.749}, "sites": [["Mg", "4g", 0, 0.2471, 0], ["Mg", "8l", 0, 0.2515, 0.3352], ["Pd", "2b", 0, 0.5, 0.5], ["Au", "2c", 0.5, 0.5, 0], ["Au", "4i", 0, 0, 0.1646], ["Au", "4j", 0.5, 0, 0.331]], "relaxed_in": "r²SCAN", "starting_structure": "a calculated one from the Alexandria database"}, "values": {"filled_shells": {"Pd 4d": {"electrons_per_atom": 9.7, "centre_eV": -2.99, "lower_mark_eV": -4.4, "upper_mark_eV": -2.0}, "Au 5d": {"electrons_per_atom": 9.8, "centre_eV": -5.11, "lower_mark_eV": -6.1, "upper_mark_eV": -3.9}}, "states_at_the_fermi_level_per_eV_per_atom": 0.28, "mean_states_per_eV_per_atom_in_ranges_from_the_fermi_level": {"−1.5 to 0 eV": 0.29, "−0.3 to 0 eV": 0.28, "0 to 0.3 eV": 0.26, "0 to 1.5 eV": 0.26}, "shares_at_the_fermi_level_percent": {"Au 5d": 7, "Pd 4d": 5, "the rest": 88}, "states_at_the_fermi_level_per_eV_per_atom_of_its_element": {"Pd 4d": 0.15, "Au 5d": 0.047}}, "ground_state": {"method": "r²SCAN", "program": "our DFT code", "energy_above_hull_meV_per_atom": 0, "magnetic_order": "none"}, "notes_on_the_results": {"notes": ["Within 1.5 eV of the Fermi level the density of states, per eV and atom and averaged over about 0.1 eV, is highest (0.31) at −1.00 eV. Within 1.5 eV of the Fermi level it is lowest (0.25) at +1.40 eV.", "The rest of the states lies in shells that aren't named, such as most elements' outer s, or in no orbital, as between the atoms. At the Fermi level it is so large that the named shells are a poor description. Most metals' empty p shells aren't projected on, so their neighbours' counts and shares take in part of that weight."]}, "run_times": {"this_property": ["Our DFT code, r²SCAN single point with density of states (12 atoms, 8×8×8 k-mesh, 15×15×15 k-mesh for the density of states): 45 s on 16 vCPUs (AMD EPYC)."]}}